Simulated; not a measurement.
{"formula": "RuAsSe", "space_group": "P2_1", "property": "point defect", "of": {"defect": "P on Se's site", "site": ["Se", "2a", 0.1603, 0.3748, 0.5672]}, "method": {"name": "HSE06 supercell at one k-point, with the atoms held where r²SCAN left them after a search in PBEsol, and corrected for its size", "program": "VASP 6.6.1, with our DFT code for the band gap and the permittivities, and pydefect 0.10.1 for the correction"}, "notes": ["Charges from +1 to −1 were calculated, in a supercell of 72 atoms whose images lie 11.5 Å apart. There, at one mean-value k-point, away from Γ, VASP relaxed nine defect structures with PBEsol, and then, with r²SCAN, the best at each charge that the defect held. A relaxation stops, often at its first step in the second functional, once it is predicted to gain under 4 meV more in the first or 8 meV in the second, and that gain is counted. One that runs out of steps may have up to 50 meV left. The size correction (after Kumagai and Oba) uses a static permittivity of 23 to 26 by axis. Of two sites it is on the one that is lowest at a charge of −1, by 0.27 eV in PBEsol. Its other charges were started only there, and on another site its levels may differ.", "Only the nearest neighbours are listed, so longer bonds may be left out."], "caution": "Some of these results are doubtful; see the notes after them.", "structure": {"cell": {"a": 6.12, "b": 6.09, "c": 6.201, "beta": 112.98}, "sites": [["Ru", "2a", 0.2243, 0, 0.4571], ["Ru", "2a", 0.2247, 0.4985, 0.9591], ["As", "2a", 0.1553, 0.1397, 0.0737], ["As", "2a", 0.3501, 0.6332, 0.3758], ["Se", "2a", 0.1603, 0.3748, 0.5672], ["Se", "2a", 0.3461, 0.8808, 0.8799]], "relaxed_in": "r²SCAN", "starting_structure": "a calculated one from the Open Quantum Materials Database"}, "values": {"host_band_gap_eV": 1.69, "stable_charges": [0, -1], "transition_levels": [{"charges": "0/-1", "above_valence_band_eV": null, "below_conduction_band_eV": null}]}, "ground_state": {"method": "r²SCAN", "program": "our DFT code", "energy_above_hull_meV_per_atom": 33, "magnetic_order": "none"}, "notes_on_the_results": {"notes": ["VASP then ran HSE06 on two of the defect's structures and on the perfect cell, with the atoms held. Those are the states that were stable in r²SCAN or might become so, and the hybrid hasn't tested any other charge. The valence-band top is the perfect cell's highest level, moved by r²SCAN's step from its k-point to the true top, and the gap of 1.7 eV is HSE06's by our DFT code.", "A carrier is widely spread in the hybrid. In so small a cell its exchange with itself and the size correction then make its level too deep, so that isn't settled. In our tests such acceptors came out 0.15 to 0.35 eV deeper than measured.", "As the Fermi level rises through the gap, the defect's charge goes from 0 to −1. (0/−1) isn't settled, and came out 0.12 eV above the valence-band top and 1.57 eV below the conduction-band bottom. No positive state was found to be stable in the gap.", "Counting from the valence-band top, the study from r²SCAN's energies, in the same gap, has (0/−1) shallow, about 0.021 eV from the valence-band top by a hydrogen-like model.", "At a charge of −1, it has 3 Ru at 2.36 to 2.38 Å and 1 As at 2.41 Å, where Se had 3 Ru at 2.42 to 2.46 Å and 1 As at 2.51 Å. At a charge of 0, with one unpaired electron and 52% of the atoms' spin on five Ru, it has 3 Ru at 2.37 Å and 1 As at 2.41 Å, where Se had 3 Ru at 2.42 to 2.46 Å and 1 As at 2.51 Å.", "At a charge of 0 a carrier has a wide orbital, which in so small a cell gains up to 0.10 eV too much by exchange with itself, so it may be bound that much less.", "The remaining notes are on the crystal's structure and ground state.", "The crystal lies 33 meV per atom above another structure of this formula, one from our own calculations in space group P2_1/c.", "At its size, the gap in r²SCAN is typically 20 to 40% too narrow, by our tests, and can be under half the real one."], "on_the_method": {"known_error": "Only two deep acceptors' levels were checked, which were 0.06 and 0.13 eV deeper than measured."}}, "run_times": {"this_property": ["Our DFT code, r²SCAN single point (12 atoms, 48 k-points): 19 s on 4 vCPUs (Intel Xeon).", "Our DFT code, HSE06 single point with band energies (12 atoms, 72 k-points, bands at 6 k-points): 4.7 min on 16 vCPUs (Intel Xeon).", "Our DFT code, r²SCAN single point with band energies (12 atoms, 96 k-points, bands at 4 k-points): 29 s on 4 vCPUs (Intel Xeon).", "Our DFT code, r²SCAN DFPT Γ-point phonons, permittivity and Born charges with their ground state (12 atoms, 5×5×5 k-mesh, further k-points of its own for the field's response): 3.1 min on 16 vCPUs (Intel Xeon).", "pydefect, finite-size charge corrections, 9 runs: 2 to 3 s each on 4 vCPUs, summing to 22 s.", "Its runs, timed or not, include those on the perfect crystal, and the semilocal search for the defect's structures."]}}